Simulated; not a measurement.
{"formula": "AgAl4", "space_group": "I4/mmm", "property": "orbital make-up of the electronic states", "method": {"name": "r²SCAN, with Löwdin's projections of the states", "program": "our DFT code", "known_error": "In our tests on 61 crystals, our DFT code and VASP agreed within 0.05 eV on a centre and 1 point on a share nine times in ten, but another choice of orbitals often changes a share by 10 to 60% of itself, and typically moves a centre by 0.1 eV, or by 0.3 for an early metal's d and 0.7 for a metal's p."}, "notes": ["Our DFT code projects the states on free atoms' orbitals, made orthogonal by Löwdin's method, and our own script averages over energy, so counts and shares are approximate.", "A shell's centre is the mean energy of the middle 80% of its filled states, over all its element's atoms, and its marks are the means around their 10% and 90% points. Its count includes its share of the bonds, so a formally empty shell has one too.", "Energies are from the Fermi level, and states are counted down to −12 eV, or −17 for Al 3p. A shell may have gaps between its marks, so its centre is a mean and needn't be a level. Weight in a distant band can pull a mark far out, and the centre too.", "Densities of states are of both spins, and are converged to about 5%, except beside narrow peaks and in dips. Those at the Fermi level are averaged over about 0.1 eV, so beside a steep edge they take in its tail.", "The rest of the states lies in shells that aren't named, such as most elements' outer s, or in no orbital, as between the atoms. Most metals' empty p shells aren't projected on, so their neighbours' counts and shares take in part of that weight."], "caution": "The crystal's structure or ground state is in some doubt; see the notes after the results.", "structure": {"cell": {"a": 2.864, "c": 19.718}, "sites": [["Ag", "2a", 0, 0, 0], ["Al", "4e", 0, 0, 0.2003], ["Al", "4e", 0, 0, 0.3992]], "relaxed_in": "r²SCAN", "starting_structure": "a calculated one from the Alexandria database"}, "values": {"filled_shells": {"Ag 4d": {"electrons_per_atom": 9.7, "centre_eV": -6.0, "lower_mark_eV": -7.2, "upper_mark_eV": -4.6}, "Al 3p": {"electrons_per_atom": 2.2, "centre_eV": -4.46, "lower_mark_eV": -8.8, "upper_mark_eV": -0.9}}, "states_at_the_fermi_level_per_eV_per_atom": 0.35, "mean_states_per_eV_per_atom_in_ranges_from_the_fermi_level": {"−1.5 to 0 eV": 0.32, "−0.3 to 0 eV": 0.33, "0 to 0.3 eV": 0.33, "0 to 1.5 eV": 0.37}, "shares_at_the_fermi_level_percent": {"Al 3p": 58, "Ag 4d": 4, "the rest": 38}, "states_at_the_fermi_level_per_eV_per_atom_of_its_element": {"Ag 4d": 0.075, "Al 3p": 0.25}}, "ground_state": {"method": "r²SCAN", "program": "our DFT code", "energy_above_hull_meV_per_atom": 26, "magnetic_order": "none"}, "notes_on_the_results": {"notes": ["Within 1.5 eV of the Fermi level the density of states, per eV and atom and averaged over about 0.1 eV, is highest (0.41) at +0.85 eV. Within 1.5 eV of the Fermi level it is lowest (0.26) at −0.60 eV.", "The remaining notes are on the crystal's structure and ground state.", "Another structure of this formula, one from Alexandria in space group R-3m, lies 16 meV per atom below the crystal."]}, "run_times": {"this_property": ["Our DFT code, r²SCAN single point with density of states (5 atoms, 12×12×12 k-mesh, 23×23×23 k-mesh for the density of states): 12 s on 16 vCPUs (Intel Xeon)."]}}